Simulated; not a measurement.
{"formula": "Tl6SeI4", "space_group": "P4/mnc", "property": "an insulator's quasiparticle gap, as photoemission measures it", "method": {"name": "G₀W₀, starting from the crystal as relaxed in r²SCAN+rVV10", "program": "dft", "settings": {"start": "r²SCAN"}, "as_run": ["G₀W₀ from r²SCAN, by the DFT code, on the structure that r²SCAN+rVV10 relaxed in the DFT code, with the screening's full dependence on frequency and without spin–orbit coupling or phonons."], "by_quantity": ["band gap, least direct gap: G₀W₀ from r²SCAN"], "in_general": "One step of many-body perturbation theory corrects a starting functional's band edges for screened exchange and correlation. Excitons, phonons and spin–orbit coupling, which usually lower absorption edges, are left out. Started from r²SCAN it averaged 0.1 eV above 24 simple solids' measured gaps, and started from HSE06 0.3, scattering by 0.2. From r²SCAN, shallow filled d levels left gaps too narrow, by 1.4 eV in CuCl and 0.5 in ZnO, probably partly because our basis is incomplete. The DFT code calculates the quasiparticle levels. Our own scripts extrapolate them in plane waves and k-points, interpolate the corrections onto the crystal's denser bands, and for heavy atoms may estimate spin–orbit coupling from its effect in r²SCAN."}, "notes": ["G₀W₀ from r²SCAN, by the DFT code, on the structure that r²SCAN+rVV10 relaxed in the DFT code, with the screening's full dependence on frequency and without spin–orbit coupling or phonons."], "values": {"band_gap_by_G₀W₀_from_r²SCAN_in_eV": 2.48, "least_direct_gap_by_G₀W₀_from_r²SCAN_in_eV": 2.48, "excess_of_the_least_direct_gap_over_the_band_gap_by_G₀W₀_from_r²SCAN_in_eV": 0}, "structure": {"cell": {"a": 9.126, "c": 9.696}, "sites": [["Tl", "4e", 0, 0, 0.3064], ["Tl", "8h", 0.1106, 0.3181, 0], ["Se", "2a", 0, 0, 0], ["I", "8g", 0.1632, 0.6632, 0.25]], "relaxed_in": "r²SCAN+rVV10", "starting_structure": "a measured one from the Crystallography Open Database"}, "notes_on_the_results": {"notes": ["Band gap by G₀W₀: 2.48 eV, direct, at Γ.", "In r²SCAN without rVV10, G₀W₀'s two edge states lie 1.73 eV apart. With bare exact exchange in place of r²SCAN's exchange and correlation they would lie 6.4 eV apart, so screening takes back 3.9 eV. The quasiparticles' weights Z are 0.78 at the top and 0.80 at the bottom.", "Convergence: 8 k-points, with the screening and the empty bands cut off at 100 eV, give an unconverged 2.22 eV. Extrapolating the mesh, from 4 and 8 points, changes that by +0.02 eV. Extrapolating the basis, by runs with harder PAW files and cutoffs of up to 260 eV on a coarser mesh, and by a remainder that is fitted to higher cutoffs in small cells, changes it by +0.23 eV. The numerical error is about ±0.06 eV, mostly from the basis.", "Spin–orbit coupling narrows r²SCAN's gap by 0.25 eV, and with its effect on each edge G₀W₀ would give about 2.23 eV."], "on_the_method": {"caveats": ["The numerical error is about ±0.06 eV, mostly from the basis."], "uncertainty_of_the_calculation": {"band gap": "0.06 eV"}}}, "run_times": {"this_calculation": ["G₀W₀@r²SCAN quasiparticle energies with their ground state, 3 runs (22 atoms): from 46 s (4 k-points, 1,996 bands, 100 eV screening cutoff) to 83 s (1 k-point, 4,097 bands, 165 eV screening cutoff) on 16 vCPUs (AMD EPYC), summing to 3.3 min.", "G₀W₀@r²SCAN quasiparticle energies with their ground state, 2 runs (22 atoms, 1 k-point): 33 s (1,996 bands, 100 eV screening cutoff) and 63 s (2,183 bands, 105 eV screening cutoff) on 4 vCPUs (AMD EPYC).", "G₀W₀@r²SCAN quasiparticle energies with their ground state (22 atoms, 1 k-point, 7,898 bands, 260 eV screening cutoff): 1.9 min on 60 vCPUs (AMD EPYC).", "r²SCAN+rVV10 single point with band energies (22 atoms, 3×3×3 k-mesh, bands at 1 k-point): 21 s on 4 vCPUs (AMD EPYC).", "r²SCAN single point, 2 runs (22 atoms): 13 s (3×3×3 k-mesh) and 25 s (54 k-points) on 4 vCPUs (AMD EPYC).", "r²SCAN single point with band energies (22 atoms, 3×3×3 k-mesh, bands at 52 k-points): 26 s on 16 vCPUs (AMD EPYC).", "r²SCAN single point with band energies (22 atoms, 3×3×3 k-mesh, bands at 5 k-points): 17 s on 4 vCPUs (AMD EPYC).", "r²SCAN+SOC single point with band energies (22 atoms, 3×3×3 k-mesh, with a search for the band edges over many further k-points): 34 s on 16 vCPUs (AMD EPYC).", "Together these used 3.2 vCPU-hours."]}}